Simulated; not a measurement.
{"formula": "C10H8CoN6O4S2", "space_group": "P-1", "property": "band gap and magnetic moments under pressure", "method": {"name": "r²SCAN+rVV10, from cells of slightly less and more volume with the shape and atoms relaxed, at 0 K", "program": "dft", "known_error": "In our tests of r²SCAN on nine mostly stiff crystals without moments, the gap's dE/d ln V was on average 1.0 eV from the measured one and its dE/dP 7 meV per GPa, though a soft crystal's error per GPa can be many times that, and those tests say nothing of a magnet's slopes."}, "notes": ["Its molecules, chains or layers are only weakly bound to one another, so the modulus, and any slope per GPa, is rough.", "The remaining notes are on the crystal's structure and ground state.", "Without a U, the gap in r²SCAN+rVV10 of a compound with moments on an open d shell can be several times too narrow.", "r²SCAN+rVV10 can choose the wrong magnetic order, or give one to a crystal that really has none."], "caution": "Some of these results are doubtful; see the notes after them.", "values": {"gap_slope_with_pressure_meV_per_GPa": -31.1, "gap_slope_with_log_volume_eV": 0.59, "least_direct_gap_slope_with_log_volume_eV": 0.38, "log_moment_slope_with_log_volume": -0.03, "hydrostatic_bulk_modulus_GPa": 18.9}, "structure": {"cell": {"a": 6.831, "b": 6.985, "c": 7.998, "alpha": 83.85, "beta": 65.76, "gamma": 75.52}, "sites": [["Co", "1a", 0, 0, 0], ["C", "2i", 0.1689, 0.2953, 0.6756], ["C", "2i", 0.1898, 0.9072, 0.5187], ["C", "2i", 0.1962, 1.0053, 0.3597], ["C", "2i", 0.3402, 0.5448, 0.9332], ["C", "2i", 0.4261, 0.3526, 0.9655], ["O", "2i", 0.0121, 0.181, 0.1867], ["O", "2i", 0.3375, 0.8769, 0.9367], ["N", "2i", 0.0064, 0.0957, 0.3411], ["N", "2i", 0.0874, 0.2102, 0.8132], ["N", "2i", 0.4145, 0.6924, 0.9681], ["H", "2i", 0.2159, 0.5877, 0.8771], ["H", "2i", 0.3361, 0.8318, 0.5414], ["H", "2i", 0.3479, 0.0172, 0.2449], ["H", "2i", 0.3681, 0.2308, 0.9436], ["S", "2i", 0.2848, 0.4081, 0.4873]], "relaxed_in": "r²SCAN+rVV10", "starting_structure": "a measured one from the Crystallography Open Database"}, "ground_state": {"method": "r²SCAN+rVV10", "program": "dft", "energy_above_hull_meV_per_atom": 480, "band_gap_eV": 0.94, "magnetic_order": "antiferromagnetic"}, "notes_on_the_results": {"notes": ["With 2% less and more volume (steps of 0.02 in ln V), and the shape and atoms relaxed, in the same magnetic order, the pressure changes by +0.41 and −0.34 GPa, which is a bulk modulus of 18.9 GPa. Each 1% of volume changes a by 0.32%, b by 0.48% and c by 0.22%, and the angles too.", "The r²SCAN+rVV10 gap changes by −12 meV when squeezed and by +11 meV when stretched, so dE/d ln V is 0.59 eV and dE/dP is −31.1 meV per GPa.", "The least direct gap changes by −8 meV when squeezed and by +7 meV when stretched, so its dE/d ln V is 0.38 eV and its dE/dP is −19.9 meV per GPa.", "The integral of the spin density's size, which is 0.11 μB per atom, changes by +0.07% when squeezed and by −0.07% when stretched, so d ln m/d ln V is −0.03.", "A slope of under 1 eV in the volume is within the method's error, so even its sign is unsure."]}, "run_times": {"this_property": ["r²SCAN+rVV10 relaxation in a fixed cell, 11 runs (62 atoms, 72 k-points, spin-polarised): from 2.5 min (2 steps) to 6.2 min (7 steps) on 16 vCPUs (AMD EPYC), summing to 49 min.", "r²SCAN+rVV10 single point with band energies, 3 runs (62 atoms, 72 k-points, bands at 52 k-points, spin-polarised): 1.7 to 1.9 min each on 16 vCPUs (AMD EPYC), summing to 5.4 min.", "Together these used 15 vCPU-hours."]}}